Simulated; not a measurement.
{"formula": "CaSeO4", "space_group": "Cmce", "property": "lattice thermal conductivity", "of": {"temperature_K": 600}, "method": {"name": "the phonons' Boltzmann equation with three-phonon, four-phonon and isotope scattering, and wave-like tunnelling between branches, on forces from r²SCAN", "program": "The DFT code, phono3py 4.13 and FourPhonon 1.3, with our own scripts for the force constants", "known_error": "In our test of r²SCAN near 300 K on 7 crystals with such strongly damped phonons, it was typically a factor of 1.4 from the measured value, and mostly too low."}, "notes": ["The crystal is taken as perfectly ordered, and any mixing of its elements on one kind of site, as in a solid solution, would usually lower the conductivity, and greatly if their masses differ widely.", "The conductivity is a mean over directions, for the perfect lattice as it is at 0 K, whether or not that survives to this temperature.", "The force constants were fitted to the forces in 58 randomly displaced supercells, with Born charges found by perturbation theory with r²SCAN.", "The strongest bonds set the cubic forces' share, which says little of a loosely held atom.", "The carriers' medians are weighted by the heat that each mode carries, and that of the free path needn't be the product of the other two. These medians follow whichever modes still carry the heat, so more scattering can raise them.", "Branches are counted from the lowest at each wavevector.", "The phonons' mesh has 294 wavevectors, and a listed mode's share of the heat is that of all its equivalent wavevectors together. The modes nearest Γ also stand for the longer waves that the mesh misses, so their shares, and those of the lowest frequencies, depend on the mesh. The four-phonon rates are sampled at random, so the lifetime and share of a mode that is scattered mostly that way can be far off.", "Tunnelling between branches is in the conductivity, and is left out of the shares of the heat and of the medians.", "The grains' walls are taken to scatter every phonon. The values by axis within one grain have the bulk crystal's tunnelling.", "An element's sites are numbered in the order in which the structure lists them.", "Wavevectors q are in the reciprocal axes of the conventional cell. After ≡ comes the shortest equivalent one.", "The remaining notes are on the crystal's structure and ground state.", "The gap in r²SCAN is typically 20 to 30% too narrow, by our tests."], "caution": "Some of these results are doubtful; see the notes after them.", "structure": {"cell": {"a": 7.204, "b": 14.414, "c": 6.376}, "sites": [["Ca", "8f", 0, 0.1247, 0.1204], ["Se", "8f", 0, 0.1233, 0.6165], ["O", "8f", 0, 0.0389, 0.7899], ["O", "8f", 0, 0.2184, 0.759], ["O", "16g", 0.1786, 0.1192, 0.4563]], "relaxed_in": "r²SCAN", "starting_structure": "a calculated one from the Materials Project"}, "values": {"conductivity_W_per_m_K": 2.0, "conductivity_by_axis_W_per_m_K": {"a": 2.1, "b": 1.6, "c": 2.2}, "isotopically_pure_conductivity_W_per_m_K": 2.0, "conductivity_in_100_nm_grains_W_per_m_K": 1.8, "conductivity_by_axis_within_one_100_nm_grain_W_per_m_K": {"a": 1.9, "b": 1.5, "c": 2.0}, "frequency_below_which_heat_is_carried_in_100_nm_grains_cm-1": {"50%": 66, "90%": 207}, "percent_of_heat_by_the_lowest_three_branches_in_100_nm_grains": 62, "lattice_thermal_diffusivity_mm2_per_s": 0.73, "isochoric_heat_capacity_MJ_per_m3_K": 2.72, "heat_carriers": {"median_free_path_nm": 7.8, "median_speed_km_per_s": 2.9, "median_lifetime_ps": 2.5, "percent_of_heat_capacity_that_carries_half_the_heat": 1.2}, "frequency_below_which_heat_is_carried_cm-1": {"50%": 60, "90%": 190}, "percent_of_heat_by_frequency_cm-1": {"0 to 50": 37, "50 to 100": 40, "100 to 150": 9, "150 to 200": 5, "200 to 250": 3, "250 to 300": 2, "over 300": 5}, "percent_of_heat_by_branch": {"1": 26, "2": 22, "3": 17, "4": 7, "5": 1, "6": 1, "7 to 72": 25}, "modes_that_carry_the_most_heat": [{"branch": 1, "at": "q = (0, 1/3, 1/7)", "equivalent_wavevectors": 4, "frequency_cm-1": 27, "speed_km_per_s": 3.0, "lifetime_ps": 15, "percent_of_heat": 2.6}, {"branch": 2, "at": "q = (1/7, 0, 0)", "equivalent_wavevectors": 2, "frequency_cm-1": 21, "speed_km_per_s": 3.2, "lifetime_ps": 26, "percent_of_heat": 2.5}, {"branch": 2, "at": "q = (0, 0, 1/7)", "equivalent_wavevectors": 2, "frequency_cm-1": 25, "speed_km_per_s": 3.2, "lifetime_ps": 20, "percent_of_heat": 2.3}, {"branch": 3, "at": "q = (1/7, 0, 1/7)", "equivalent_wavevectors": 4, "frequency_cm-1": 59, "speed_km_per_s": 5.6, "lifetime_ps": 3.4, "percent_of_heat": 1.9}, {"branch": 3, "at": "q = (1/7, 1/3, 1/7)", "equivalent_wavevectors": 8, "frequency_cm-1": 65, "speed_km_per_s": 4.8, "lifetime_ps": 2.5, "percent_of_heat": 1.9}, {"branch": 3, "at": "q = (1/7, 0, 0)", "equivalent_wavevectors": 2, "frequency_cm-1": 41, "speed_km_per_s": 6.0, "lifetime_ps": 5.4, "percent_of_heat": 1.8}, {"branch": 3, "at": "q = (1/7, 1/3, 0)", "equivalent_wavevectors": 4, "frequency_cm-1": 48, "speed_km_per_s": 4.7, "lifetime_ps": 3.9, "percent_of_heat": 1.6}, {"branch": 1, "at": "q = (1/7, 1/3, 0)", "equivalent_wavevectors": 4, "frequency_cm-1": 32, "speed_km_per_s": 3.0, "lifetime_ps": 9.2, "percent_of_heat": 1.6}], "heat_capacity_weighted_anharmonic_linewidth_percent_of_frequency": 6.0, "that_linewidth_without_four_phonon_scattering_percent": 3.4, "cubic_forces_at_classical_thermal_displacements_percent_of_harmonic": 21, "four_phonon_percent_of_heat_carrying_phonons_scattering": 20, "tunnelling_percent_of_conductivity": 27}, "ground_state": {"method": "r²SCAN", "program": "dft", "energy_above_hull_meV_per_atom": 0, "magnetic_order": "none"}, "notes_on_the_results": {"notes": ["The conductivity would be 30% higher without four-phonon scattering, and unchanged in the relaxation-time approximation.", "Our own correction for the longest sound waves, which phono3py's mesh samples poorly, gives 9% of the conductivity.", "Tunnelling isn't calculated again for the mean values without four-phonon scattering, with one isotope of each element and in grains, but is held at 0.53 W/(m K).", "By the fitted force constants, the lowest optical mode at Γ is 57 cm⁻¹, moving the atoms mostly along a, with 44% of its kinetic energy on Se, 33% on O (16% on O3) and 23% on Ca; and the lowest mode of the waves that double the cell, at the zone-boundary point q = (1, 0, 0) ≡ (0, 1, 0), is 34 cm⁻¹, moving the atoms mostly along a, with 42% of its kinetic energy on Se, 35% on O (17% on O3 and 14% on O2) and 23% on Ca. Under 40 cm⁻¹ the fit can be off by tens of cm⁻¹, and can hide a weak instability.", "At 600 K its phonons are strongly damped. Heat then also shifts their frequencies, which is left out, and can change the value by a third or more.", "A separate calculation of its harmonic spectrum, by frozen waves, found no imaginary mode at its own wavevectors."]}, "run_times": {"this_property": ["Drawing of randomly displaced supercells: 2 s on 4 vCPUs (Intel Xeon).", "r²SCAN single point, 60 runs: from 7 s (96 atoms, 2 k-points) to 49 s (120 atoms, 4 k-points) on 16 vCPUs, summing to 17 min.", "r²SCAN single point, 2 runs (72 atoms, 2 k-points): 28 to 29 s each on 4 vCPUs (AMD EPYC).", "r²SCAN DFPT permittivity and Born charges with their ground state (24 atoms, 36 k-points, further k-points of its own for the field's response): 11 s on 16 vCPUs (AMD EPYC).", "phono3py and FourPhonon, phonon Boltzmann transport with three-phonon scattering and randomly sampled four-phonon processes, after a fit of force constants to given forces (24 atoms, 294 three-phonon q-points): 4.6 min on 16 vCPUs (Intel Xeon).", "Together these used 5.8 vCPU-hours."]}}